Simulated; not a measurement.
{"formula": "YMg14Si", "space_group": "Amm2", "property": "orbital make-up of the electronic states", "method": {"name": "r²SCAN, with Löwdin's projections of the states", "program": "our DFT code", "known_error": "In our tests on 61 crystals, our DFT code and VASP agreed within 0.05 eV on a centre and 1 point on a share nine times in ten, but another choice of orbitals often changes a share by 10 to 60% of itself, and typically moves a centre by 0.1 eV, or by 0.3 for an early metal's d and 0.7 for a metal's p."}, "notes": ["Our DFT code projects the states on free atoms' orbitals, made orthogonal by Löwdin's method, and our own script averages over energy, so counts and shares are approximate.", "A shell's centre is the mean energy of the middle 80% of its filled states, over all its element's atoms, and its marks are the means around their 10% and 90% points. Its count includes its share of the bonds, so a formally empty shell has one too.", "Energies are from the Fermi level, and states are counted down to −17 eV. A shell may have gaps between its marks, so its centre is a mean and needn't be a level. Weight in a distant band can pull a mark far out, and the centre too.", "Densities of states are of both spins, and are converged to about 5%, except beside narrow peaks and in dips. Those at the Fermi level are averaged over about 0.1 eV, so beside a steep edge they take in its tail.", "The d shell of Y is wide enough to take in part of the neighbours' states, so its weight in the filled states and at the Fermi level can be too high."], "caution": "Some of these results are doubtful; see the notes after them.", "values": {"filled_shells": {"Y 4d": {"electrons_per_atom": 3.0, "centre_eV": -1.57, "lower_mark_eV": -4.2, "upper_mark_eV": -0.3}, "Si 3p": {"electrons_per_atom": 3.8, "centre_eV": -2.64, "lower_mark_eV": -4.8, "upper_mark_eV": -0.9}}, "states_at_the_fermi_level_per_eV_per_atom": 0.39, "mean_states_per_eV_per_atom_in_ranges_from_the_fermi_level": {"−1.5 to 0 eV": 0.42, "−0.3 to 0 eV": 0.41, "0 to 0.3 eV": 0.38, "0 to 1.5 eV": 0.45}, "shares_at_the_fermi_level_percent": {"Y 4d": 16, "Si 3p": 6, "the rest": 79}, "states_at_the_fermi_level_per_eV_per_atom_of_its_element": {"Y 4d": 0.98, "Si 3p": 0.37}}, "structure": {"cell": {"a": 10.306, "b": 6.15, "c": 11.345}, "sites": [["Y", "2a", 0, 0, 0], ["Mg", "2b", 0.5, 0, 0.0116], ["Mg", "2b", 0.5, 0, 0.5083], ["Mg", "4c", 0.2288, 0, 0.359], ["Mg", "4c", 0.2587, 0, 0.8471], ["Mg", "4d", 0, 0.2426, 0.7484], ["Mg", "4e", 0.5, 0.2448, 0.2613], ["Mg", "8f", 0.2529, 0.2497, 0.1013], ["Si", "2a", 0, 0, 0.5245]], "relaxed_in": "r²SCAN", "starting_structure": "a calculated one from the Alexandria database"}, "ground_state": {"method": "r²SCAN", "program": "our DFT code", "energy_above_hull_meV_per_atom": 110, "magnetic_order": "none"}, "notes_on_the_results": {"notes": ["Within 1.5 eV of the Fermi level the density of states, per eV and atom and averaged over about 0.1 eV, is highest (0.49) at +0.80 eV. Within 1.5 eV of the Fermi level it is lowest (0.31) at −0.60 eV.", "The rest of the states lies in shells that aren't named, such as most elements' outer s, or in no orbital, as between the atoms. At the Fermi level it is so large that the named shells are a poor description. Most metals' empty p shells aren't projected on, so their neighbours' counts and shares take in part of that weight.", "The remaining notes are on the crystal's structure and ground state.", "Learned potentials relaxed some other structures of this formula and put them higher, and DFT didn't calculate them, so one may still be lower."]}, "run_times": {"this_property": ["Our DFT code, r²SCAN single point with density of states (16 atoms, 196 k-points, 1,008-point k-mesh for the density of states): 35 s on 16 vCPUs (AMD EPYC)."]}}